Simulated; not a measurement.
{"formula": "Ca4PdAu3", "space_group": "I4/mmm", "property": "Mössbauer parameters", "of": {"nucleus": "197Au"}, "method": {"name": "r²SCAN", "program": "dft", "known_error": "Those of linear gold(I) were 11 to 38% too small, and those of square-planar gold(III) up to 1.9 mm/s off, most of all where the measured one is near zero."}, "notes": ["Spin–orbit coupling is left out, which can move the gradients at and beside Au. In our tests it moved some heavy elements' by next to nothing, and Bi's in Bi₂Se₃ by over half.", "The line was fitted to shifts from −1.47 to +2.45 mm/s, so one outside that range may be further off."], "caution": "Some of these results are doubtful; see the notes after them.", "values": {"sites": {"Au1": {"isomer_shift_mm_per_s": null, "quadrupole_splitting_mm_per_s": 0.09, "Vzz_1e21_V_per_m2": 0.84, "asymmetry": 0, "Vzz_axis": "along c"}, "Au2": {"isomer_shift_mm_per_s": null, "quadrupole_splitting_mm_per_s": 0.05, "Vzz_1e21_V_per_m2": 0.51, "asymmetry": 0, "Vzz_axis": "along c"}}}, "structure": {"cell": {"a": 5.063, "c": 14.351}, "sites": [["Ca", "8g", 0, 0.5, 0.1241], ["Pd", "2a", 0, 0, 0], ["Au", "2b", 0, 0, 0.5], ["Au", "4e", 0, 0, 0.2474]], "relaxed_in": "r²SCAN", "starting_structure": "a calculated one from the Alexandria database"}, "ground_state": {"method": "r²SCAN", "program": "dft", "energy_above_hull_meV_per_atom": 37, "magnetic_order": "none"}, "notes_on_the_results": {"notes": ["The parameters are for atoms at rest. Velocities are for the γ ray of 77.3 keV. The splitting has the sign of eQVzz, for the ground level's tabulated quadrupole moment Q of +547 mb (Stone, IAEA, INDC(NDS)-0833, 2021). A site's number counts its element's sites in the structure's order.", "At Au1 the isomer shift comes out as +6.84 mm/s.", "At Au1, a coarser mesh of k-points changes the quadrupole splitting by 0.01 mm/s.", "At Au2 the isomer shift comes out as +6.63 mm/s.", "At Au2, a coarser mesh of k-points changes the quadrupole splitting by 0.01 mm/s.", "By Löwdin's projections in the DFT code, Au1's d orbitals hold 9.70 electrons, and dxy + dx²−y² − (dxz + dyz)/2 − dz² is 0.00, with z along the axis of Vzz; Au2's d orbitals hold 9.70 electrons, and dxy + dx²−y² − (dxz + dyz)/2 − dz² is 0.00, with z along the axis of Vzz. These counts move charge from anions to cations, so they compare only between sites with like neighbours, and to about 0.03 electron. A positive imbalance makes Vzz more positive, but uneven p orbitals, which aren't counted, often outweigh it.", "The isomer shift is against a source in Pt, from the density at the nucleus by a straight line that is fitted to the measured shifts of 12 sites. It misses those by nearly a fifth of their range, so the shift isn't given as a value.", "The remaining notes are on the crystal's structure and ground state.", "Another structure of this formula, one from OQMD in space group Pmm2, lies 35 meV per atom below the crystal."]}, "run_times": {"this_property": ["r²SCAN single point with electric field gradients (8 atoms, 2,048 k-points): 2.0 min on 4 vCPUs (Intel Xeon).", "r²SCAN single point with electric field gradients on a coarser k-mesh as a check (8 atoms, 972 k-points): 36 s on 4 vCPUs (Intel Xeon).", "r²SCAN single point (8 atoms, 512 k-points): 18 s on 4 vCPUs (AMD EPYC).", "Together these used 12 vCPU-minutes."]}}